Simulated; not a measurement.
{"material": "amorphous SiO₂/largely crystalline HfO₂ with an oxide layer of 75% Ho and 25% Ba", "family": "dipole layers between amorphous silica and largely crystalline hafnia", "design": {"dopant": "Ba", "codopant": "Ho", "share": 75}, "added_cations_1e14_per_cm2": {"Ba": 1.81, "Ho": 5.44}, "method": "Learned potentials made this structure. NEP89 quenched the two films, and PET-MAD relaxed them, and then, with every mass set to 25 u, melted the middle of the stack at 5000 K, held it at 3200 K for 4.5 ps, cooled it to 1400 K in 9 ps and then to 100 K, and relaxed it. r²SCAN in our DFT code at 500 eV (PAW, Γ point, dipole correction) then relaxed it for up to 12 steps, towards 0.12 eV/Å. Atoms tagged 0 stayed where the potentials put them, and those tagged 2 moved as one body. The undoped stacks' and crystalline oxides' values were calculated beforehand in our DFT code, with the same PAW files. A threshold shift is the vacuum step of a blank, which is the same stack with a layer of HfO₂, less this stack's. The learned potential is poor for open 4f shells, so it melted Y in place of Ho, and only the DFT relaxation tells the two apart. There Ho is trivalent, with its 4f electrons held in the core, so their levels are left out of the gap.", "check_against_measurements": "This method missed its check: for six elements, differences between mean shifts were 0.32 V off, where 0.25 was allowed and predicting no change gives 0.44. That supports a large change's direction, and not its size. The other quantities are unchecked. No measured shift was compared for Ba. No measured shift was compared for Ho.", "limits": "There is no silicon channel, gate metal or fixed charge, and the layer was put at the interface by hand. The potentials have no explicit long-range electrostatics. PET-MAD's energies favour large dipoles more than r²SCAN's do, so it probably exaggerates differences between layers. The slab's free faces can set its gap. The melt's height is fixed by an assumed volume for each oxide, which the added thickness mostly repeats.", "note": "This is one small glass. Its step scatters from glass to glass by 0.6 to 1.2 V, depending on the layer, so only the mean of many is a prediction. A state's shares are as our DFT code divides it among the atoms, and another division would give other shares.", "caution": "Some of these results are doubtful; see the notes after them.", "zero_of_the_shifts": "The blank only adds HfO₂ to HfO₂, which should shift nothing, yet its vacuum step lies 0.26 ± 0.05 V from that of the stack with no layer, for an unknown cause. So the zero of these shifts is unsure by about that much, and those from the blank were mostly more negative than the measured ones.", "threshold_shift_of_all_cells_V": {"mean": -0.553, "standard_error": 0.078, "cells": 128, "mean_from_the_stack_with_no_layer": -0.289}, "r2SCAN": {"vacuum_step_hafnia_less_silica_eV": -1.585, "slab_gap_eV": 3.867, "highest_filled_state_shares": {"O": 0.93, "Si": 0.01, "Hf": 0.01, "Ho": 0.05, "Ba": 0.01}, "lowest_empty_state_shares": {"O": 0.39, "Si": 0.0, "Hf": 0.61, "Ho": 0.0, "Ba": 0.0}, "threshold_shift_V": -0.206, "largest_force_left_eV_per_angstrom": 0.116, "dopants": {"Ba": {"effective_coordination_number": 5.99, "oxygen_bond_angstrom": 2.81, "share_of_its_oxygens_on_Si": 0.77, "share_of_its_oxygens_on_Hf": 0.15}, "Ho": {"effective_coordination_number": 4.94, "oxygen_bond_angstrom": 2.215, "share_of_its_oxygens_on_Si": 0.52, "share_of_its_oxygens_on_Hf": 0.44}}, "Si_O_Si_bridges": 39, "oxygens_on_one_Si": 18, "O_O_bonds": 0}, "structure_from_the_learned_potentials": {"cell_angstrom": [10.5, 10.5, 29.0], "elements": "O O Si O Si O Si O O O O Si O Si O O Si O O O O O O Si O O O O Si O O O Si Si Si O O Si O O Si O Si O O Si Si O O Si O Si Si O Si Si O O O O O O O O O O O Si O O Si Si Hf O O Hf O Hf Hf O O O O O O Hf O Hf O O O O O Hf Hf O Hf Hf O O Hf Hf O O Hf Hf Hf O O Hf O Hf O O O O O O Hf Hf O O O Hf O Hf O O O O O O O O O O O O Hf O O O Hf Hf O O O O Ho Ho O Ho Ba Ho O O O Ho O O Ho Ba O", "tags": "1110001100010010101011111100111101111010010011000101000010111001101101012222221122122222112122221221112112112121112222121212112111211111211211211111111111111111111", "positions_angstrom": [[6.798, 3.515, 10.606], [2.864, 4.183, 9.922], [2.51, 3.05, 11.026], [10.055, 2.446, 8.842], [4.059, 4.326, 5.892], [10.076, 6.903, 7.684], [2.546, 7.41, 10.345], [9.86, 5.172, 9.908], [9.13, 8.247, 5.805], [6.52, 6.773, 7.647], [8.006, 0.011, 5.737], [4.676, 9.359, 10.36], [5.602, 4.932, 5.826], [1.937, 6.441, 5.584], [1.097, 7.444, 9.632], [5.473, 0.71, 6.474], [10.084, 4.298, 16.302], [7.048, 4.171, 7.879], [4.69, 9.628, 11.941], [9.766, 10.467, 7.59], [9.105, 0.131, 9.988], [5.714, 8.211, 9.901], [4.947, 0.131, 9.429], [4.046, 1.428, 9.118], [5.25, 5.075, 9.366], [2.507, 7.182, 11.91], [3.003, 5.303, 5.046], [2.064, 6.485, 7.209], [9.48, 9.578, 11.271], [8.295, 9.86, 12.343], [3.02, 3.146, 12.524], [10.476, 3.252, 15.214], [3.913, 1.186, 6.318], [8.976, 6.54, 10.487], [6.153, 3.771, 9.171], [5.556, 0.832, 13.941], [3.423, 6.598, 9.294], [9.46, 9.825, 6.1], [8.094, 7.335, 9.389], [7.665, 1.368, 7.932], [1.809, 9.397, 5.841], [9.602, 7.885, 11.188], [6.841, 5.403, 6.823], [6.835, 9.361, 7.85], [1.891, 0.429, 14.263], [10.069, 3.536, 10.187], [6.793, 7.977, 8.706], [0.389, 10.054, 5.316], [3.007, 0.001, 5.609], [6.164, 0.816, 15.474], [3.948, 2.685, 5.6], [3.719, 5.071, 8.899], [1.074, 7.456, 8.044], [0.328, 6.162, 5.279], [9.141, 1.09, 8.606], [9.542, 6.713, 6.157], [7.196, 2.015, 15.726], [3.537, 4.511, 7.373], [5.137, 2.572, 8.827], [6.944, 9.891, 15.592], [0.902, 3.09, 10.97], [3.166, 1.264, 7.764], [1.465, 8.93, 7.404], [8.008, 5.742, 11.536], [3.095, 8.959, 10.16], [2.218, 7.992, 5.079], [9.047, 3.236, 11.446], [7.706, 4.149, 11.816], [8.254, 5.712, 6.044], [3.074, 1.642, 10.388], [6.946, 0.243, 6.98], [1.686, 9.605, 15.241], [9.923, 8.928, 23.517], [2.919, 2.431, 21.948], [8.168, 4.835, 23.943], [8.172, 1.021, 22.428], [9.917, 2.433, 21.945], [4.67, 1.021, 22.431], [4.635, 5.358, 18.357], [8.235, 1.33, 20.268], [2.919, 7.679, 21.932], [1.171, 10.073, 23.949], [1.059, 9.034, 19.973], [8.174, 10.077, 23.949], [9.921, 5.152, 22.129], [6.422, 8.93, 23.521], [6.42, 10.406, 22.139], [1.172, 6.267, 22.411], [4.668, 6.806, 20.124], [6.368, 4.117, 18.116], [4.668, 10.077, 23.954], [8.198, 9.06, 19.941], [9.926, 7.679, 21.929], [2.921, 3.684, 23.529], [6.42, 3.688, 23.525], [8.169, 2.391, 23.9], [2.957, 2.775, 19.835], [9.919, 3.686, 23.527], [9.922, 10.406, 22.133], [9.971, 9.03, 17.965], [4.638, 0.383, 18.329], [8.115, 5.222, 18.444], [4.672, 2.389, 23.905], [2.84, 1.454, 18.318], [6.551, 7.886, 19.84], [1.171, 1.02, 22.427], [10.0, 2.547, 19.787], [0.16, 8.998, 15.145], [1.171, 7.631, 23.887], [9.865, 7.911, 19.824], [1.171, 4.829, 23.945], [1.251, 5.27, 18.552], [6.627, 6.631, 18.306], [4.674, 1.326, 20.244], [6.421, 5.153, 22.123], [8.174, 7.637, 23.882], [6.416, 2.432, 21.944], [2.923, 5.15, 22.131], [2.784, 7.832, 19.855], [8.172, 6.27, 22.409], [10.248, 3.883, 17.94], [4.672, 4.834, 23.945], [8.159, 6.516, 20.284], [2.92, 8.928, 23.519], [1.16, 3.836, 20.028], [10.042, 7.633, 16.47], [1.166, 2.386, 23.902], [1.134, 6.496, 20.262], [6.422, 1.392, 18.357], [4.752, 0.778, 16.329], [6.423, 7.682, 21.93], [1.95, 9.886, 16.792], [1.202, 1.294, 20.321], [2.771, 6.687, 18.229], [10.11, 1.165, 18.303], [8.29, 3.802, 19.828], [4.674, 7.636, 23.882], [5.994, 9.222, 18.368], [6.434, 2.738, 19.805], [2.921, 10.404, 22.135], [9.87, 6.489, 18.362], [3.367, 9.508, 19.078], [4.671, 6.268, 22.41], [1.305, 0.021, 18.578], [0.42, 10.045, 11.851], [4.485, 3.648, 15.017], [8.25, 7.437, 16.048], [4.996, 5.889, 16.489], [3.65, 1.955, 14.267], [8.171, 0.071, 18.35], [4.707, 3.894, 20.005], [6.422, 9.323, 13.308], [9.707, 1.511, 13.625], [6.172, 7.829, 16.313], [5.652, 7.61, 14.264], [2.944, 4.179, 18.214], [2.636, 8.52, 14.501], [2.386, 9.39, 12.477], [7.244, 3.915, 13.305], [8.501, 4.766, 16.43], [6.522, 4.052, 15.404], [3.469, 6.006, 14.278], [0.552, 5.69, 16.304]]}, "structure_after_r2SCAN": {"cell_angstrom": [10.5, 10.5, 29.0], "elements": "O O Si O Si O Si O O O O Si O Si O O Si O O O O O O Si O O O O Si O O O Si Si Si O O Si O O Si O Si O O Si Si O O Si O Si Si O Si Si O O O O O O O O O O O Si O O Si Si Hf O O Hf O Hf Hf O O O O O O Hf O Hf O O O O O Hf Hf O Hf Hf O O Hf Hf O O Hf Hf Hf O O Hf O Hf O O O O O O Hf Hf O O O Hf O Hf O O O O O O O O O O O O Hf O O O Hf Hf O O O O Ho Ho O Ho Ba Ho O O O Ho O O Ho Ba O", "tags": "1110001100010010101011111100111101111010010011000101000010111001101101012222221122122222112122221221112112112121112222121212112111211111211211211111111111111111111", "positions_angstrom": [[6.788, 3.547, 10.62], [2.778, 4.296, 9.85], [2.536, 3.169, 10.984], [10.055, 2.446, 8.842], [4.059, 4.326, 5.892], [10.076, 6.903, 7.684], [2.603, 7.485, 10.302], [9.907, 5.194, 9.889], [9.13, 8.247, 5.805], [6.52, 6.773, 7.647], [8.006, 0.011, 5.737], [4.703, 9.429, 10.304], [5.602, 4.932, 5.826], [1.937, 6.441, 5.584], [1.138, 7.448, 9.629], [5.473, 0.71, 6.474], [10.415, 4.611, 16.142], [7.048, 4.171, 7.879], [4.711, 9.762, 11.872], [9.766, 10.467, 7.59], [9.122, 0.141, 9.973], [5.739, 8.253, 9.917], [4.985, 0.194, 9.378], [4.059, 1.48, 9.1], [5.238, 5.095, 9.383], [2.613, 7.311, 11.875], [3.003, 5.303, 5.046], [2.064, 6.485, 7.209], [9.569, 9.619, 11.242], [8.447, 9.945, 12.355], [3.149, 3.409, 12.429], [10.775, 3.517, 15.089], [3.913, 1.186, 6.318], [9.02, 6.573, 10.454], [6.152, 3.801, 9.179], [5.774, 1.112, 13.731], [3.488, 6.687, 9.241], [9.46, 9.825, 6.1], [8.113, 7.362, 9.37], [7.665, 1.368, 7.932], [1.809, 9.397, 5.841], [9.644, 7.925, 11.148], [6.841, 5.403, 6.823], [6.835, 9.361, 7.85], [2.195, 0.675, 14.076], [10.099, 3.552, 10.172], [6.793, 7.977, 8.706], [0.389, 10.054, 5.316], [3.007, 0.001, 5.609], [6.432, 1.054, 15.241], [3.948, 2.685, 5.6], [3.721, 5.14, 8.867], [1.074, 7.456, 8.044], [0.328, 6.162, 5.279], [9.141, 1.09, 8.606], [9.542, 6.713, 6.157], [7.513, 2.198, 15.536], [3.537, 4.511, 7.373], [5.138, 2.62, 8.792], [7.138, 10.094, 15.283], [0.925, 3.097, 10.982], [3.166, 1.264, 7.764], [1.465, 8.93, 7.404], [8.04, 5.779, 11.481], [3.125, 9.042, 10.083], [2.218, 7.992, 5.079], [9.065, 3.266, 11.417], [7.742, 4.197, 11.788], [8.254, 5.712, 6.044], [3.132, 1.748, 10.395], [6.946, 0.243, 6.98], [1.958, 9.921, 15.124], [10.31, 9.38, 23.361], [3.306, 2.883, 21.792], [8.555, 5.287, 23.788], [8.559, 1.473, 22.272], [10.304, 2.885, 21.789], [5.057, 1.473, 22.276], [4.996, 5.74, 18.227], [8.608, 1.751, 20.115], [3.306, 8.131, 21.776], [1.558, 10.525, 23.793], [1.436, 9.44, 19.794], [8.561, 10.529, 23.794], [10.308, 5.604, 21.973], [6.809, 9.382, 23.365], [6.807, 10.858, 21.983], [1.56, 6.719, 22.256], [5.046, 7.223, 19.994], [6.738, 4.473, 17.96], [5.055, 10.529, 23.798], [8.571, 9.469, 19.834], [10.313, 8.131, 21.773], [3.308, 4.136, 23.374], [6.807, 4.14, 23.369], [8.556, 2.843, 23.745], [3.331, 3.176, 19.67], [10.306, 4.138, 23.371], [10.309, 10.858, 21.977], [10.268, 9.385, 17.817], [5.035, 0.761, 18.173], [8.467, 5.614, 18.259], [5.059, 2.841, 23.749], [3.231, 1.842, 18.162], [6.931, 8.28, 19.681], [1.558, 1.472, 22.271], [10.375, 2.967, 19.619], [0.382, 9.448, 15.045], [1.558, 8.083, 23.731], [10.237, 8.309, 19.654], [1.558, 5.281, 23.789], [1.618, 5.657, 18.385], [6.957, 7.0, 18.163], [5.06, 1.743, 20.092], [6.808, 5.605, 21.968], [8.561, 8.089, 23.727], [6.803, 2.884, 21.789], [3.31, 5.602, 21.975], [3.162, 8.231, 19.696], [8.559, 6.722, 22.254], [10.622, 4.245, 17.79], [5.059, 5.286, 23.79], [8.536, 6.93, 20.116], [3.308, 9.38, 23.364], [1.531, 4.256, 19.872], [10.362, 7.982, 16.321], [1.554, 2.838, 23.746], [1.51, 6.913, 20.096], [6.802, 1.787, 18.201], [5.075, 1.045, 16.172], [6.81, 8.134, 21.775], [2.278, 10.256, 16.652], [1.599, 1.727, 20.164], [3.161, 7.068, 18.075], [10.474, 1.539, 18.178], [8.669, 4.219, 19.659], [5.062, 8.088, 23.727], [6.409, 9.62, 18.215], [6.815, 3.136, 19.644], [3.308, 10.856, 21.98], [10.248, 6.855, 18.207], [3.762, 9.897, 18.929], [5.058, 6.72, 22.254], [1.69, 0.438, 18.435], [0.527, 10.087, 11.756], [4.753, 3.846, 14.951], [8.574, 7.727, 15.965], [5.382, 6.144, 16.34], [3.911, 2.22, 14.07], [8.538, 0.453, 18.272], [5.086, 4.308, 19.851], [6.514, 9.538, 13.135], [9.88, 1.601, 13.653], [6.502, 8.109, 16.129], [5.907, 7.807, 14.132], [3.31, 4.557, 18.061], [2.798, 8.722, 14.429], [2.478, 9.518, 12.396], [7.318, 4.044, 13.294], [8.825, 5.048, 16.28], [6.769, 4.252, 15.395], [3.779, 6.211, 14.145], [0.867, 6.017, 16.128]]}, "notes_on_the_results": {"known_limit": "Where our DFT code holds a lanthanide's 4f shell in the core, it uses pslibrary's PAW files with an added f projector. That projector was set by agreement with VASP, so a repeat in VASP isn't wholly independent. "}, "run_times": ["melt and quench of 2 cells with the learned potential PET-MAD, 64 runs (163 atoms): 2,783 to 5,676 s each on 4 vCPUs (AMD EPYC, Intel Xeon).", "r²SCAN relaxation in our DFT code, 128 runs (163 atoms): 131 to 1,271 s each on 16 vCPUs (AMD EPYC, Intel Xeon).", "HSE06 single point in our DFT code, 4 runs (163 atoms): 660 to 1,453 s each on 16 vCPUs (Intel Xeon)."]}